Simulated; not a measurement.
{"formula": "MoCoGa", "space_group": "I4mm", "property": "relaxed structure and formation energy", "method": {"name": "r²SCAN", "program": "dft", "known_error": "On magnetic metals in our tests, it missed measured formation enthalpies by 0.08 eV per atom and volumes by 2% on average. Its competing phases and elements may have used any of our builds. Put on one zero, their energies agreed within 0.13 meV per atom in nine of ten, but about one magnetic run in fifty ended in another state."}, "notes": ["A learned potential took the relaxation's first steps, and DFT finished it. No distortion of lower symmetry was looked for, except any that an order of spins or orbitals brings, so the crystal may be unstable against one.", "The hull is built from a list of measured and predicted phases of these elements, in the same method. Most of those were relaxed by a learned potential and then loosely by DFT, which in a few left the potential's cell as it was.", "In our tests the cohesive energies of 22 transition metals missed by 0.4 eV per atom on average, and a compound carries its elements' errors in proportion.", "The states at the Fermi level are averaged over about 0.1 eV.", "The formation energy is relative to bcc Mo, ferromagnetic fcc Co (lower in r²SCAN than its usual form) and α-Ga.", "Our list of phases has no other structure of this formula, so none was compared.", "r²SCAN puts the magnetic metals Cr, Fe and Co too low in energy beside many of their compounds, so one that has been made can seem unstable, most of all where that element is among its competing phases. In our tests, the formation energies of CoSb, Co₂P, Zr₂Co, HfCo₂, FeGe, FeSi and Cr₃Si lay about 0.1 to 0.2 eV per atom above measured ones, but those of Pt's alloys with Cr or Fe (CrPt₃, FePt, FePt₃ and Fe₃Pt) lay about as far below.", "r²SCAN can give a metal moments that are too large, or that the real one lacks, and can choose the wrong order."], "values": {"formation_energy_eV_per_atom": -0.064, "energy_above_hull_meV_per_atom": 103, "cohesive_energy_eV_per_atom": 4.46, "band_gap_eV": 0.0, "states_at_fermi_level_per_eV_per_atom": 0.45, "unenhanced_sommerfeld_coefficient_mJ_per_K2_per_mol_of_atoms": 1.05, "density_g_per_cm3": 9.46, "volume_Å3_per_atom": 13.14, "magnetic_order": "antiferromagnetic", "kind_of_order_is_decided_in_this_method": true, "net_moment_μB_per_formula_unit": 0.0, "dimensions_of_bonding": 3, "is_polar": true, "nearest_neighbours_Å": {"Co–Ga": 2.47, "Mo–Co": 2.57}, "neighbours": {"Mo": "4 Co at 2.57 Å, 4 Ga at 2.75 Å and 4 Mo at 2.81 Å", "Co": "4 Ga at 2.47 Å, 4 Mo at 2.57 Å and 4 Co at 2.81 Å [distorted cuboctahedron]", "Ga": "4 Co at 2.47 Å, 4 Mo at 2.75 Å and 4 Ga at 2.81 Å"}, "lowest_mixture_of_other_formulas": [{"formula": "CoGa", "space_group": "Pm-3m", "share_of_atoms": 0.444, "formation_energy_eV_per_atom": -0.189, "structure_is_from": "the Materials Project"}, {"formula": "Mo3Ga", "space_group": "Pm-3n", "share_of_atoms": 0.444, "formation_energy_eV_per_atom": -0.187, "structure_is_from": "the Materials Project"}, {"formula": "Co", "share_of_atoms": 0.111}], "energy_above_that_mixture_meV_per_atom": 103}, "structure": {"cell": {"a": 2.813, "c": 9.968}, "sites": [["Mo", "2a", 0, 0, 0], ["Co", "2a", 0, 0, 0.3374], ["Ga", "2a", 0, 0, 0.691]], "relaxed_in": "r²SCAN", "before_relaxation": {"source": "a calculated one from the Alexandria database", "space_group": "I4mm", "cell": {"a": 2.8, "c": 10.23}, "sites": [["Mo", "2a", 0, 0, 0], ["Co", "2a", 0, 0, 0.3376], ["Ga", "2a", 0, 0, 0.6891]]}}, "run_times": {"relaxation_and_ground_state": ["The learned potential PET-OMat, first guess at the structure, which DFT may not use (3 atoms): 9 s on 4 vCPUs (AMD EPYC).", "r²SCAN single point, 9 runs: from 5 s (3 atoms, 243 k-points, spin-polarised) to 27 s (6 atoms, 576 k-points, spin-polarised, light settings) on 4 vCPUs (AMD EPYC), summing to 2.2 min.", "r²SCAN single point, 2 runs (12 atoms, 288 k-points, spin-polarised, light settings): 10 to 13 s each on 16 vCPUs (AMD EPYC).", "r²SCAN relaxation (3 atoms, 1,125 k-points, spin-polarised, 6 steps): 28 s on 4 vCPUs (AMD EPYC).", "r²SCAN relaxation, 3 runs (spin-polarised, 6 steps): from 13 s (6 atoms, 504 k-points) to 33 s (3 atoms, 6,561 k-points) on 16 vCPUs, summing to 62 s.", "r²SCAN single point with band energies (6 atoms, 1,176 k-points, bands at 255 k-points, spin-polarised): 21 s on 16 vCPUs (Intel Xeon).", "Together these used 39 vCPU-minutes."]}}